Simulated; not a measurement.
{"formula": "BaSbSe2F", "space_group": "P-1", "property": "relaxed structure and formation energy", "method": {"name": "r²SCAN+rVV10", "program": "dft", "known_error": "On layered crystals in our tests, it missed measured formation enthalpies by 0.08 eV per atom and volumes by 1.9% on average. Its competing phases and elements may have used any of our builds. Put on one zero, their energies agreed within 0.13 meV per atom in nine of ten, but about one magnetic run in fifty ended in another state."}, "notes": ["The values with spin–orbit coupling rest on a further run, with no atom moved. All the others leave it out.", "The hull is built from a list of measured and predicted phases of these elements, in the same method. Most of those were relaxed by a learned potential and then loosely by DFT, which in a few left the potential's cell as it was.", "A label such as Ba1 counts that element's sites, in the structure's order.", "The formation energy is relative to bcc Ba, rhombohedral Sb, trigonal Se and F₂ molecules.", "Our list of phases has no other structure of this formula, so none was compared.", "The gap in r²SCAN+rVV10 is typically 20 to 30% too narrow, by our tests."], "values": {"formation_energy_eV_per_atom": -1.942, "energy_above_hull_meV_per_atom": 0, "cohesive_energy_eV_per_atom": 4.2, "band_gap_eV": 1.42, "gap_is_direct": false, "least_direct_gap_eV": 1.67, "density_g_per_cm3": 5.35, "volume_Å3_per_atom": 27.06, "magnetic_order": "none", "formation_energy_with_spin_orbit_eV_per_atom": -1.939, "band_gap_with_spin_orbit_eV": 1.34, "least_direct_gap_with_spin_orbit_eV": 1.59, "dimensions_of_bonding": 2, "is_polar": false, "nearest_neighbours_Å": {"Sb–Se": 2.51, "Ba–F": 2.66}, "neighbours": {"Ba1 and Ba2": "4 F at 2.66 to 2.67 Å and 5 Se at 3.34 to 3.78 Å [1 more Se at 4.13 to 4.16 Å]", "Sb1 and Sb2": "3 Se at 2.51 to 2.66 Å [SbSe₃ trigonal pyramid]", "Se1 and Se4": "2 Sb at 2.62 to 2.66 Å (99 to 101° apart) and 1 Ba at 3.65 to 3.78 Å", "Se2 and Se3": "1 Sb at 2.51 Å and 4 Ba at 3.34 to 3.42 Å", "F1 and F2": "4 Ba at 2.66 to 2.67 Å"}, "shortest_distances_of_other_pairs_Å": {"Sb–Sb": 3.97}, "lowest_mixture_of_other_formulas": [{"formula": "BaSb2Se4", "space_group": "P2_1/c", "share_of_atoms": 0.7, "formation_energy_eV_per_atom": -0.944, "structure_is_from": "the Materials Project"}, {"formula": "BaF2", "space_group": "Fm-3m", "share_of_atoms": 0.3, "formation_energy_eV_per_atom": -4.222, "structure_is_from": "the Materials Project"}], "energy_above_that_mixture_meV_per_atom": -14}, "measured": ["Measured at an unlisted temperature: a = 6.194 Å, b = 6.331 Å, c = 13.804 Å, α = 85.34°, β = 85.18° and γ = 89.82° (Kabbour and Cario, Inorganic Chemistry, 2006; COD 1101163). The relaxed volume is 0.7% larger. In the measured cell, the relaxed fractional coordinates put every atom within 0.05 Å of its measured place.", "Measured: volume 26.88 Å³/atom (293 K, diffraction)."], "structure": {"cell": {"a": 6.23, "b": 6.332, "c": 13.815, "alpha": 85.1, "beta": 85.35, "gamma": 89.83}, "sites": [["Ba", "2i", 0.228, 0.476, 0.1078], ["Ba", "2i", 0.272, 0.0154, 0.8935], ["Sb", "2i", 0.2351, 0.9694, 0.3745], ["Sb", "2i", 0.2696, 0.621, 0.6253], ["Se", "2i", 0.1554, 0.3748, 0.3823], ["Se", "2i", 0.2114, 0.957, 0.1945], ["Se", "2i", 0.2876, 0.5282, 0.8044], ["Se", "2i", 0.3372, 0.03, 0.6284], ["F", "2i", -0.0001, 0.7511, 0.0016], ["F", "2i", 0.5003, 0.746, 0.0018]], "relaxed_in": "r²SCAN+rVV10", "before_relaxation": {"source": "a measured one from the Crystallography Open Database", "space_group": "P-1", "cell": {"a": 6.194, "b": 6.331, "c": 13.804, "alpha": 85.34, "beta": 85.18, "gamma": 89.82}, "sites": [["Ba", "2i", 0.2278, 0.4761, 0.1089], ["Ba", "2i", 0.2722, 0.0159, 0.8922], ["Sb", "2i", 0.2324, 0.9685, 0.376], ["Sb", "2i", 0.2732, 0.6224, 0.6231], ["Se", "2i", 0.1522, 0.3724, 0.3847], ["Se", "2i", 0.2106, 0.957, 0.1973], ["Se", "2i", 0.2883, 0.5294, 0.8009], ["Se", "2i", 0.3398, 0.0301, 0.6269], ["F", "2i", 0.0006, 0.75, 0.0016], ["F", "2i", 0.4996, 0.7468, 0.0017]]}}, "notes_on_the_results": {"notes": ["DFT reaches this structure both by itself and after a learned potential has taken the relaxation's first steps. No distortion of lower symmetry was looked for, except any that an order of spins or orbitals brings, so the crystal may be unstable against one.", "Through its 5 Se and 4 F, each Ba shares faces with 4 Ba, edges with 4 Ba and 2 Sb, and corners with 4 Ba and 2 Sb. Through its 3 Se, each Sb shares edges with 2 Ba, and corners with 2 Ba and 2 Sb (Sb–Se–Sb 99 to 101°).", "The strongest bonds, judged by their lengths, form layers, and the shortest contact between those is Sb–Se at 3.67 Å.", "No moments survive from a start with parallel spins.", "The band gap is indirect, from a point near k = (0.22, 0.17, −0.13) to the zone-boundary point k = (0, 0.5, 0). The least direct gap lies at a point near k = (0.08, 0.48, 0.01). Here k is in the reciprocal axes of the conventional cell."]}, "run_times": {"relaxation_and_ground_state": ["r²SCAN+rVV10 single point, 2 runs (20 atoms, 18 k-points, spin-polarised): 10 to 11 s each on 16 vCPUs (AMD EPYC).", "r²SCAN+rVV10 single point (20 atoms, 16 k-points): 16 s on 4 vCPUs (AMD EPYC).", "r²SCAN+rVV10 relaxation, 4 runs (20 atoms): from 15 s (16 k-points, 6 steps) to 41 s (18 k-points, 10 steps) on 16 vCPUs, summing to 1.8 min.", "r²SCAN+rVV10 single point with band energies, 3 runs (20 atoms, 18 k-points): from 12 s (bands at 30 k-points) to 27 s (bands at 111 k-points) on 16 vCPUs, summing to 55 s.", "r²SCAN+rVV10+SOC single point with band energies (20 atoms, 16 k-points, bands at 13 k-points): 54 s on 16 vCPUs (Intel Xeon).", "Together these used 65 vCPU-minutes."]}}